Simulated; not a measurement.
{"formula": "HfZr3Bi2As2", "space_group": "P3m1", "property": "optical response and colour of a metal", "method": {"name": "r²SCAN", "program": "dft", "known_error": "In our tests on 21 metals, its reflectance near 633 nm missed the measured one by 4 percentage points in the median, but by 19 to 28 in copper, TiN and AuAl₂, and in an earlier test by 38 in VN."}, "notes": ["The spectrum is that of independent particles, without local fields or spin–orbit coupling. The free electrons' damping isn't calculated, but taken as 0.1 eV. The transitions between bands are smeared by 0.1 eV, and their lifetimes, which would smooth peaks and dips, are left out.", "A reflectance is a flat surface's at normal incidence, and the colour is that of its mirror reflection in daylight. They and ε are means over polarisations. The film is free-standing and has that mean ε, and the sunlight is AM1.5G. The sphere is far smaller than the wavelength, and a value for a range is a mean over photon energy. The dip is the lowest clear local minimum from 390 to 750 nm, and its place is only rough.", "The lowest plasmon is taken as the first energy at which ε₁ rises through zero with an ε₂ under 2, or under 5 if that zero is sharp. The strongest peak of energy loss can lie far higher. Over 8 eV ε₁ often grazes zero, so the plasmon can be many eV wide, and another zero could have counted. Its energy hasn't been tested against measurement."], "values": {"unscreened_plasma_energy_of_free_electrons_eV": 2.32, "least_unscreened_plasma_energy_over_polarisations_eV": 2.05, "polarisation_of_plasmon_and_onset": "across c", "lowest_plasmon_eV": 17.38, "interband_onset_eV": null, "reflectance_percent": {"450 nm": 50, "550 nm": 45, "633 nm": 46, "650 nm": 46}, "permittivity_at_633_nm": {"ε1": 6.3, "ε2": 17}, "dip_in_reflectance": {"wavelength_nm": 520, "reflectance_percent": 45}, "interband_ε2": {"0.5 eV": 57, "0.75 eV": 41, "1 eV": 33, "1.25 eV": 27, "1.5 eV": 20, "2 eV": 17, "3 eV": 19, "5 eV": 9.0}, "colour_CIELAB": {"L*": 73, "a*": 3, "b*": -4, "C*": 5}, "sunlight_absorbed_by_an_opaque_piece_percent": 48, "daylight_through_a_10_nm_film_percent": 27, "width_of_hyperbolic_range_eV": 0.0, "absorption_of_a_small_sphere_in_water_um2_per_um3": {"400 to 700 nm": 12, "700 to 1350 nm": 6.0}, "mean_interband_ε2_from_800_to_2500_nm": 34}, "structure": {"cell": {"a": 3.958, "c": 13.533}, "sites": [["Hf", "1a", 0, 0, 0], ["Zr", "1a", 0, 0, 0.2918], ["Zr", "1b", "1/3", "2/3", 0.4997], ["Zr", "1b", "1/3", "2/3", 0.7943], ["Bi", "1a", 0, 0, 0.6472], ["Bi", "1b", "1/3", "2/3", 0.1444], ["As", "1c", "2/3", "1/3", 0.3958], ["As", "1c", "2/3", "1/3", 0.8995]], "relaxed_in": "r²SCAN", "starting_structure": "a calculated one from the Open Quantum Materials Database"}, "ground_state": {"method": "r²SCAN", "program": "dft", "energy_above_hull_meV_per_atom": 0, "magnetic_order": "none"}, "notes_on_the_results": {"notes": ["The free electrons' plasma energy is 2.32 eV (2.4 across c and 2.1 along c). The plasmon is given for light polarised across c, where the crystal conducts best. That polarisation's ε₁ first rises through zero at 0.57 eV, but with an ε₂ of 54 that is too damped to count as a plasmon. The lowest zero that is sharp, or has little loss, is the plasmon at 17.38 eV.", "Up to 8 eV, the mean ε₂ of the transitions between bands has a local peak of 20 at 2.9 eV. For light polarised across c, the ε₂ of the transitions between bands is already over 1 at 0.3 eV, the lowest energy that is looked at, so no onset is given. A clear window, in which it stays under 1 just above the plasmon, is looked for only where the plasmon lies under 5 eV.", "At 633 nm, depending on the polarisation, it reflects 43% across c and 53% along c, a contrast of 10 points.", "The absorption of a small sphere of it in water has no strong, clear peak between 0.5 and 5 eV, but rises to 55 μm² per μm³ by 5 eV. The sphere's plasmon needs ε₁ near −3.5 and a small ε₂.", "From 3.18 eV to 4.26 eV, ε₁ is negative for one polarisation and positive for another, and that is the widest of several such stretches. But to count as hyperbolic it has to be larger in size than ε₂ in both, and no such range is 0.05 eV wide. Within that stretch it comes nearest at 3.50 eV, where ε is −1.5 + 14i across c and 1.3 + 12i along c."]}, "run_times": {"this_property": ["r²SCAN single point with independent-particle optics (8 atoms, 450 k-points, 135 bands, k·p interpolation between the k-points): 2.0 min on 4 vCPUs (AMD EPYC)."]}}